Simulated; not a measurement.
{"series": "Core levels after a step on bare Cu(100): HY dissociates at a bond to H", "what_changes": "the molecule HY", "about": "These values are gathered from the members' own records, and the series may have further members that aren't given here. A pair of members is compared in the methods that have both. The methods disagree on it if two put it in opposite orders, each by more than any stated margin, and it's otherwise too close to tell if one is within that margin. Signs are counted likewise. A percentage is null where the mean size is within the margin. Agreement between methods doesn't show that they're right.", "quantities": [{"quantity": "shift from the substrate's own line, of a surface atom that the species has changed, in eV", "methods_and_checks": ["Plane-wave PAW DFT in VASP 6.6.1, as the difference of total energies with and without a core hole, corrected on a surface for the hole's periodic images. Each functional takes the same structure, which r²SCAN+rVV10 in our DFT code relaxed, mostly from a learned potential's proposal. Each element's binding energies are tied to one measured line, so the functionals' agreement on their size shows little, and it's their changes between members that test them. The runs have a frozen core, and on our test molecules r²SCAN's 2p shifts of Al, Si, P and S were on average 6 to 7% larger than all-electron PySCF's, by up to 0.6 eV, and some metals' were off by as large a share or more. A small shift whose initial- and final-state parts nearly cancel can be off by a larger one. A member with unlike atoms of an element gives the sort that its note names. Unless the quantity names an element, that atom can be of another element from one member to the next, as the one that binds comes first. Outside metals each face has its own zero, its vacuum level, so a change of binding energy between faces includes that of their potentials, and spectra wouldn't show it as it stands. Members can differ in their site and coverage, and their own records have the known errors."], "members": [{"member": "H₂", "note": "2p3/2 of surface Cu bonded to 2 H and 8 Cu", "r²SCAN": -0.01, "RPBE": -0.01, "PBEsol": 0.0}, {"member": "H₂O", "note": "2p3/2 of surface Cu bonded to 8 Cu, and to O of the species", "r²SCAN": -0.42, "RPBE": -0.43, "PBEsol": -0.43}, {"member": "NH₃", "note": "2p3/2 of surface Cu bonded to 8 Cu, and to N of the species", "r²SCAN": -0.43, "RPBE": -0.41, "PBEsol": -0.4}, {"member": "N₂H₄", "note": "2p3/2 of surface Cu bonded to 8 Cu, and to N of the species", "r²SCAN": -0.31, "RPBE": -0.31, "PBEsol": -0.28}], "agreement": {"margin": 0.1, "all methods": {"on_each_member's_sign": {"agree": 3, "disagree": 0, "too_close_to_tell": 1}, "on_each_pair's_order": {"agree": 4, "disagree": 0, "too_close_to_tell": 2}}, "RPBE against r²SCAN": {"on_each_member's_sign": {"agree": 3, "disagree": 0, "too_close_to_tell": 1}, "on_each_pair's_order": {"agree": 4, "disagree": 0, "too_close_to_tell": 2}, "mean_difference": 0.0025, "mean_absolute_difference_as_percent_of_the_mean_size": 2.6, "mean_absolute_difference_in_changes_between_members_as_percent_of_their_mean_size": 6.6}, "PBEsol against r²SCAN": {"on_each_member's_sign": {"agree": 3, "disagree": 0, "too_close_to_tell": 1}, "on_each_pair's_order": {"agree": 5, "disagree": 0, "too_close_to_tell": 1}, "mean_difference": 0.015, "mean_absolute_difference_as_percent_of_the_mean_size": 6.8, "mean_absolute_difference_in_changes_between_members_as_percent_of_their_mean_size": 10.2}}}, {"quantity": "N 1s binding energy from the Fermi level, in eV", "methods_and_checks": ["Plane-wave PAW DFT in VASP 6.6.1, as the difference of total energies with and without a core hole, corrected on a surface for the hole's periodic images. Each functional takes the same structure, which r²SCAN+rVV10 in our DFT code relaxed, mostly from a learned potential's proposal. Each element's binding energies are tied to one measured line, so the functionals' agreement on their size shows little, and it's their changes between members that test them. The runs have a frozen core, and on our test molecules r²SCAN's 2p shifts of Al, Si, P and S were on average 6 to 7% larger than all-electron PySCF's, by up to 0.6 eV, and some metals' were off by as large a share or more. A small shift whose initial- and final-state parts nearly cancel can be off by a larger one. A member with unlike atoms of an element gives the sort that its note names. Unless the quantity names an element, that atom can be of another element from one member to the next, as the one that binds comes first. Outside metals each face has its own zero, its vacuum level, so a change of binding energy between faces includes that of their potentials, and spectra wouldn't show it as it stands. Members can differ in their site and coverage, and their own records have the known errors."], "members": [{"member": "NH₃", "note": "1s of N in NH2, bonded to 2 H, and to 2 Cu of the surface", "r²SCAN": 397.55, "RPBE": 397.61, "PBEsol": 397.67}, {"member": "N₂H₄", "note": "1s of N in H3N2, bonded to H and N, and to 2 Cu of the surface", "r²SCAN": 398.71, "RPBE": 398.74, "PBEsol": 398.86}], "agreement": {"margin": 0.1, "all methods": {"on_each_member's_sign": {"agree": 2, "disagree": 0}, "on_each_pair's_order": {"agree": 1, "disagree": 0}}, "RPBE against r²SCAN": {"on_each_member's_sign": {"agree": 2, "disagree": 0}, "on_each_pair's_order": {"agree": 1, "disagree": 0}, "mean_difference": 0.045, "mean_absolute_difference_as_percent_of_the_mean_size": 0.0, "mean_absolute_difference_in_changes_between_members_as_percent_of_their_mean_size": 2.6}, "PBEsol against r²SCAN": {"on_each_member's_sign": {"agree": 2, "disagree": 0}, "on_each_pair's_order": {"agree": 1, "disagree": 0}, "mean_difference": 0.135, "mean_absolute_difference_as_percent_of_the_mean_size": 0.0, "mean_absolute_difference_in_changes_between_members_as_percent_of_their_mean_size": 2.6}}}]}